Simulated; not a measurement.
{"material": "La₀.₅Bi₀.₅Al₀.₇₅Y₀.₂₅O₃/LaAlO₃ on LaAlO₃(001)", "family": "junctions of perovskite oxides", "design": {"substrate": "LaAlO3", "face": "001", "first": "La0.5Bi0.5Al0.75Y0.25O3", "second": "LaAlO3"}, "junction": "La₀.₅Bi₀.₅Al₀.₇₅Y₀.₂₅O₃/LaAlO₃ on LaAlO₃(001)", "structure": "perovskite", "substrate": "LaAlO₃", "face": "(001)", "method": {"program": "dft", "version": "0.2.0 for most permittivities and relaxations of superlattices", "settings": "PAW at 520 eV. Each layer is relaxed in r²SCAN as a strained bulk crystal. Its band edges are those of a dielectric-dependent hybrid, which is PBE0 with its share of exact exchange set once to the inverse of the layer's electronic permittivity in r²SCAN. r²SCAN adds the shifts from a finer k-mesh and from spin–orbit coupling. The potentials at the atoms of an r²SCAN superlattice line up the two layers, whose middles are held while the interfaces relax, and the barriers are the mean of its two interfaces'."}, "check_against_measurements": {"summary": "The barrier for holes was compared with five measured junctions (Schafranek et al., 2011; Treske et al., 2015; Baniecki et al., 2017; Kim et al., 2019; Hoffmann et al., 2026), which are too few for a verdict. Two of the five are photoemission values that their authors think 0.3 and 0.4 eV too small, and two more junctions were left out since laboratories disagree. Its mean error was 0.58 eV in a value, more than the measured values' mean size of 0.34 eV, and 0.43 eV in a change between two junctions, which beats predicting no change (0.73 eV) only through one of the five. Two barriers calculated as 1.1 eV were measured as 0.16 and 0.30 eV, and one calculated as −0.54 eV as 0.15 eV. HSE06, which hadn't been chosen beforehand, did better on the same five, with 0.37 eV in a value and 0.16 eV in a change. The barrier for electrons did worse than predicting no change, with a mean error of 1.2 eV on six junctions, whose values were derived from valence offsets and gaps, or from tunnelling fits that their authors call underestimates (Kim et al., 2017 and 2019; Cho et al., 2021). Alloys and the gaps are unchecked.", "properties": {"barrier for holes": {"bar": "missed, with too few cases, an error in a change of 0.43 eV, against a bar of 0.35 and 0.73 for predicting no change, and an error in a value of 0.58 eV, against a bar of 0.17", "least_change_taken_as_resolved": "0.75 eV"}}, "failed": {"barrier for electrons": "an error in a change of 0.83 eV, against a bar of 0.13 and 0.27 for predicting no change"}}, "warnings": "An alloy is one small ordered cell, the interfaces are undoped, and the atoms don't vibrate. Whether a layer could be grown, or would relax its strain, separate or take another structure, is untested. Each bulk layer keeps a centre of inversion, so a ferroelectric is calculated unpolarised. The superlattice's free planes can polarise. In five junctions with a titanate, barring their moves in the plane changed the r²SCAN line-up by up to 0.05 eV. Relaxed in the DFT code's r²SCAN, eleven alloys' lattice constants lay from 0.1% below to 0.8% above the interpolated ones, so an alloy's strains can be out by that much. Two B cations in equal amounts are in rock-salt order, whose gap may be far from a random alloy's. The layers share an AO plane at one interface and a BO₂ plane at the other, and the barriers are the mean of the two. Those planes leave no charge even where the cations' valences differ, so any electron gas is left out.", "definitions": "The barrier for electrons is the second layer's conduction edge less the first's, and that for holes is the first's valence edge less the second's. Of the four methods, the last is the result, and the only one that the check against measurements speaks of. The substrate only sets the lattice in the plane. Strain is positive under tension, against a lattice that in an alloy is interpolated linearly between calculated ones.", "barriers_from_the_first_layer_into_the_second_eV": {"r²SCAN": {"electrons": 0.532, "holes": 0.628}, "HSE06": {"electrons": 0.537, "holes": 0.869}, "dielectric-dependent hybrid": {"electrons": 0.622, "holes": 1.008}, "that hybrid with spin–orbit coupling": {"electrons": 1.081, "holes": 1.0}}, "calculated_alignment": "straddling (type I)", "layers": [{"material": "La₀.₅Bi₀.₅Al₀.₇₅Y₀.₂₅O₃", "is_an_ordered_model_of_an_alloy": true, "strains_along_the_cell_vectors_in_the_plane_percent": [-2.74, -2.74], "principal_strains_in_the_plane_percent": [-2.74, -2.74], "strain_along_the_growth_percent": 4.43, "mean_bonds_A": {"Al–O": 1.927, "Y–O": 2.185}, "mean_B_O_B_angles_degrees": {"in the plane": 154.3, "across the plane": 158.8}, "electronic_permittivity_r2scan": 5.07, "share_of_exact_exchange": 0.197, "orbitals_of_the_edges_r2scan": {"valence": {"O 2p": 0.786, "Al 3p": 0.01, "Bi 6s": 0.167, "Bi 6p": 0.023}, "conduction": {"O 2s": 0.087, "O 2p": 0.116, "Al 3p": 0.008, "Y 5s": 0.017, "Y 4d": 0.132, "La 5s": 0.005, "La 6s": 0.02, "La 5d": 0.024, "La 4f": 0.014, "Bi 6s": 0.021, "Bi 6p": 0.55}}, "gap_eV": {"r²SCAN": 3.078, "HSE06": 3.73, "dielectric-dependent hybrid": 4.049, "that hybrid with spin–orbit coupling": 3.599}, "structure_before_relaxing_A": {"symbols": ["O", "O", "O", "O", "O", "O", "O", "O", "O", "O", "O", "O", "Al", "Al", "Al", "Y", "La", "Bi", "La", "Bi"], "cell": [[5.363, 0.0, 0.0], [0.0, 5.363, 0.0], [0.0, 0.0, 7.927987]], "positions": [[1.206675, 1.474825, -0.198224], [3.888175, 1.206675, 0.198224], [1.474825, 4.156325, -0.198224], [4.156325, 3.888175, 0.198224], [0.268117, 0.0, 1.981997], [2.413383, 2.6815, 1.981997], [1.474825, 1.206675, 4.162218], [4.156325, 1.474825, 3.765769], [1.206675, 3.888175, 4.162218], [3.888175, 4.156325, 3.765769], [-0.268117, 0.0, 5.94599], [2.949617, 2.6815, 5.94599], [0.0, 0.0, 0.0], [2.6815, 2.6815, 0.0], [0.0, 0.0, 3.963993], [2.6815, 2.6815, 3.963993], [2.6815, 0.0, 1.981997], [0.0, 2.6815, 1.981997], [2.6815, 0.0, 5.94599], [0.0, 2.6815, 5.94599]]}, "structure_after_relaxing_A": {"symbols": ["O", "O", "O", "O", "O", "O", "O", "O", "O", "O", "O", "O", "Al", "Al", "Al", "Y", "La", "Bi", "La", "Bi"], "cell": [[5.363, 0.0, 0.0], [0.0, 5.363, 0.0], [-0.220062, 0.096338, 8.142606]], "positions": [[1.172653, 1.363602, 8.405245], [4.079244, 1.392935, 0.263434], [1.063695, 4.066403, 7.879172], [3.970285, 4.095736, -0.262639], [-0.068179, -0.39306, 1.956764], [2.791144, 3.005008, 1.848831], [1.467999, 0.91086, 3.841486], [4.321504, 1.547856, 3.593154], [0.821434, 3.911482, 4.549452], [3.674939, 4.548478, 4.30112], [5.211117, 0.489398, 6.185842], [2.351794, 2.45433, 6.293775], [-0.0, -0.0, -0.0], [2.6815, 2.6815, 0.0], [-0.110031, 0.048169, 4.071303], [2.571469, 2.729669, 4.071303], [2.709672, 0.067257, 1.966321], [-0.164397, 2.658931, 1.857768], [2.433266, 0.029081, 6.176285], [-0.055665, 2.800407, 6.284838]]}}, {"material": "LaAlO₃", "is_an_ordered_model_of_an_alloy": false, "strains_along_the_cell_vectors_in_the_plane_percent": [0.0, 0.0], "principal_strains_in_the_plane_percent": [-0.0, -0.0], "strain_along_the_growth_percent": -0.12, "mean_bonds_A": {"Al–O": 1.902}, "mean_B_O_B_angles_degrees": {"in the plane": 171.7, "across the plane": 168.6}, "electronic_permittivity_r2scan": 4.4, "share_of_exact_exchange": 0.227, "orbitals_of_the_edges_r2scan": {"valence": {"O 2p": 0.941, "La 5d": 0.051}, "conduction": {"O 2s": 0.064, "O 2p": 0.017, "La 5d": 0.891, "La 4f": 0.027}}, "gap_eV": {"r²SCAN": 4.238, "HSE06": 5.136, "dielectric-dependent hybrid": 5.679, "that hybrid with spin–orbit coupling": 5.68}, "structure_before_relaxing_A": {"symbols": ["O", "O", "O", "O", "O", "O", "O", "O", "O", "O", "O", "O", "Al", "Al", "Al", "Al", "La", "La", "La", "La"], "cell": [[5.363, 0.0, 0.0], [0.0, 5.363, 0.0], [0.0, 0.0, 7.584]], "positions": [[1.206675, 1.474825, -0.189611], [3.888175, 1.206675, 0.189611], [1.474825, 4.156325, -0.189611], [4.156325, 3.888175, 0.189611], [0.268135, 0.0, 1.896], [2.413365, 2.6815, 1.896], [1.206675, 1.474825, 3.981611], [3.888175, 1.206675, 3.602389], [1.474825, 4.156325, 3.981611], [4.156325, 3.888175, 3.602389], [-0.268135, 0.0, 5.688], [2.949635, 2.6815, 5.688], [0.0, 0.0, 0.0], [2.6815, 2.6815, 0.0], [0.0, 0.0, 3.792], [2.6815, 2.6815, 3.792], [2.6815, 0.0, 1.896], [0.0, 2.6815, 1.896], [2.6815, 0.0, 5.688], [0.0, 2.6815, 5.688]]}, "structure_after_relaxing_A": {"symbols": ["O", "O", "O", "O", "O", "O", "O", "O", "O", "O", "O", "O", "Al", "Al", "Al", "Al", "La", "La", "La", "La"], "cell": [[5.363, 0.0, 0.0], [0.0, 5.363, 0.0], [0.0, 0.0, 7.57505]], "positions": [[1.338779, 1.342792, 7.438268], [4.020279, 1.338708, 0.136782], [1.342721, 4.024292, 7.438268], [4.024221, 4.020208, 0.136782], [0.189403, 0.000193, 1.893763], [2.492097, 2.681693, 1.893763], [1.338779, 1.342792, 3.924307], [4.020279, 1.338708, 3.650743], [1.342721, 4.024292, 3.924307], [4.024221, 4.020208, 3.650743], [5.173597, -0.000193, 5.681288], [2.870903, 2.681307, 5.681288], [0.0, -0.0, 0.0], [2.6815, 2.6815, 0.0], [0.0, -0.0, 3.787525], [2.6815, 2.6815, 3.787525], [2.685952, -0.001027, 1.893763], [-0.004452, 2.680473, 1.893763], [2.677048, 0.001027, 5.681288], [0.004452, 2.682527, 5.681288]]}}], "superlattice": {"thicknesses_A": {"La₀.₅Bi₀.₅Al₀.₇₅Y₀.₂₅O₃": 22.4, "LaAlO₃": 24.6}, "atoms_held": [1, 3, 6, 8, 11, 14, 17, 20, 23, 26, 29, 31, 34, 36, 39, 42, 45, 48, 51, 53, 56, 59, 63, 66, 70, 73, 76, 79, 82, 85, 89, 92, 95, 98, 102, 105, 108, 111, 115, 118], "structure_before_relaxing_A": {"symbols": ["O", "O", "O", "O", "O", "O", "O", "O", "O", "O", "O", "O", "O", "O", "O", "O", "O", "O", "O", "O", "O", "O", "O", "O", "O", "O", "O", "O", "O", "O", "O", "O", "O", "Al", "Al", "Al", "Al", "Al", "Al", "Al", "Al", "Y", "Y", "Y", "La", "La", "La", "Bi", "Bi", "Bi", "La", "La", "Bi", "Bi", "Bi", "O", "O", "O", "O", "O", "O", "O", "O", "O", "O", "O", "O", "O", "O", "O", "O", "O", "O", "O", "O", "O", "O", "O", "O", "O", "O", "O", "O", "O", "O", "O", "O", "O", "O", "O", "O", "O", "O", "O", "Al", "Al", "Al", "Al", "Al", "Al", "Al", "Al", "Al", "Al", "Al", "Al", "Al", "La", "La", "La", "La", "La", "La", "La", "La", "La", "La", "La", "La", "La"], "cell": [[5.363, 0.0, 0.0], [0.0, 5.363, 0.0], [-0.60517, 0.26493, 47.011079]], "positions": [[1.392715, 1.267264, 0.262639], [1.172653, 1.363602, 8.405245], [0.952591, 1.45994, 16.547851], [3.859182, 1.489273, 8.40604], [3.63912, 1.585611, 16.548646], [0.678586, 4.234994, 46.747645], [1.063695, 4.066403, 7.879172], [0.843633, 4.162741, 16.021778], [3.750223, 4.192074, 7.879967], [3.530161, 4.288412, 16.022573], [5.294821, 4.96994, 1.956764], [5.074759, 5.066278, 10.09937], [4.854697, 5.162616, 18.241976], [2.791144, 3.005008, 1.848831], [2.571082, 3.101346, 9.991437], [2.35102, 3.197684, 18.134043], [1.467999, 0.91086, 3.841486], [1.247937, 1.007198, 11.984092], [1.027875, 1.103536, 20.126698], [4.321504, 1.547856, 3.593154], [4.101442, 1.644194, 11.73576], [3.88138, 1.740532, 19.878366], [0.821434, 3.911482, 4.549452], [0.601372, 4.00782, 12.692058], [0.38131, 4.104158, 20.834664], [3.674939, 4.548478, 4.30112], [3.454877, 4.644816, 12.443726], [3.234815, 4.741154, 20.586332], [5.211117, 0.489398, 6.185842], [4.991055, 0.585736, 14.328448], [2.351794, 2.45433, 6.293775], [2.131732, 2.550668, 14.436381], [1.91167, 2.647006, 22.578987], [-0.0, 0.0, 0.0], [5.142938, 0.096338, 8.142606], [4.922876, 0.192676, 16.285212], [2.461438, 2.777838, 8.142606], [2.241376, 2.874176, 16.285212], [5.252969, 0.048169, 4.071303], [5.032907, 0.144507, 12.213909], [4.812845, 0.240845, 20.356515], [2.571469, 2.729669, 4.071303], [2.351407, 2.826007, 12.213909], [2.131345, 2.922345, 20.356515], [2.709672, 0.067257, 1.966321], [2.48961, 0.163595, 10.108927], [2.269548, 0.259933, 18.251533], [5.198603, 2.658931, 1.857768], [4.978541, 2.755269, 10.000374], [4.758479, 2.851607, 18.14298], [2.433266, 5.392081, 6.176285], [2.213204, 0.125419, 14.318891], [-0.055665, 2.800407, 6.284838], [5.087273, 2.896745, 14.427444], [4.867211, 2.993083, 22.57005], [0.733608, 1.607722, 24.149147], [0.733608, 1.607722, 31.724197], [0.733609, 1.607722, 39.299247], [3.415108, 1.603638, 24.422711], [3.415109, 1.603638, 31.997761], [3.415109, 1.603638, 39.572811], [4.020279, 1.338708, 0.136782], [0.737551, 4.289221, 24.149147], [0.737551, 4.289221, 31.724197], [0.737551, 4.289221, 39.299247], [3.41905, 4.285138, 24.422711], [3.41905, 4.285138, 31.997761], [3.41905, 4.285138, 39.572811], [4.024221, 4.020208, 0.136782], [4.947233, 0.265123, 26.179692], [-0.415767, 0.265123, 33.754742], [-0.415767, 0.265123, 41.329792], [1.886926, 2.946622, 26.179692], [1.886926, 2.946622, 33.754742], [1.886926, 2.946622, 41.329792], [0.733608, 1.607722, 28.210236], [0.733608, 1.607722, 35.785286], [0.733608, 1.607722, 43.360336], [3.415108, 1.603638, 27.936672], [3.415109, 1.603638, 35.511722], [3.415108, 1.603638, 43.086772], [0.73755, 4.289221, 28.210236], [0.737551, 4.289221, 35.785286], [0.737551, 4.289221, 43.360336], [3.41905, 4.285138, 27.936672], [3.41905, 4.285138, 35.511722], [3.41905, 4.285138, 43.086772], [4.568426, 0.264737, 22.392167], [4.568426, 0.264737, 29.967217], [4.568426, 0.264737, 37.542267], [4.568426, 0.264737, 45.117317], [2.265733, 2.946236, 29.967217], [2.265733, 2.946236, 37.542267], [2.265733, 2.946236, 45.117317], [4.75783, 0.26493, 24.285929], [4.75783, 0.26493, 31.860979], [4.75783, 0.26493, 39.436029], [2.076329, 2.94643, 24.285929], [2.07633, 2.94643, 31.860979], [2.076329, 2.94643, 39.436029], [2.6815, 2.6815, -0.0], [4.75783, 0.26493, 28.073454], [4.75783, 0.26493, 35.648504], [4.75783, 0.26493, 43.223554], [2.076329, 2.94643, 28.073454], [2.07633, 2.94643, 35.648504], [2.07633, 2.94643, 43.223554], [2.080782, 0.263903, 26.179692], [2.080782, 0.263903, 33.754742], [2.080782, 0.263903, 41.329792], [4.753378, 2.945402, 26.179692], [4.753378, 2.945403, 33.754742], [4.753378, 2.945403, 41.329792], [2.071878, 0.265957, 22.392167], [2.071878, 0.265957, 29.967217], [2.071878, 0.265957, 37.542267], [2.071878, 0.265957, 45.117317], [4.762282, 2.947456, 29.967217], [4.762282, 2.947456, 37.542267], [4.762282, 2.947456, 45.117317]]}, "structure_after_relaxing_A": {"symbols": ["O", "O", "O", "O", "O", "O", "O", "O", "O", "O", "O", "O", "O", "O", "O", "O", "O", "O", "O", "O", "O", "O", "O", "O", "O", "O", "O", "O", "O", "O", "O", "O", "O", "Al", "Al", "Al", "Al", "Al", "Al", "Al", "Al", "Y", "Y", "Y", "La", "La", "La", "Bi", "Bi", "Bi", "La", "La", "Bi", "Bi", "Bi", "O", "O", "O", "O", "O", "O", "O", "O", "O", "O", "O", "O", "O", "O", "O", "O", "O", "O", "O", "O", "O", "O", "O", "O", "O", "O", "O", "O", "O", "O", "O", "O", "O", "O", "O", "O", "O", "O", "O", "Al", "Al", "Al", "Al", "Al", "Al", "Al", "Al", "Al", "Al", "Al", "Al", "Al", "La", "La", "La", "La", "La", "La", "La", "La", "La", "La", "La", "La", "La"], "cell": [[5.363, 0.0, 0.0], [0.0, 5.363, 0.0], [-0.60517, 0.26493, 47.011079]], "positions": [[1.370425, 1.3145, 0.120982], [1.172653, 1.363602, 8.405245], [0.95648, 1.46189, 16.533237], [3.859182, 1.489273, 8.40604], [3.645395, 1.580906, 16.531474], [0.763842, 4.304081, 46.806138], [1.063695, 4.066403, 7.879172], [0.851066, 4.164444, 16.011], [3.750223, 4.192074, 7.879967], [3.53858, 4.285105, 16.012074], [5.328611, 5.007291, 1.979273], [5.074759, 5.066278, 10.09937], [4.875233, 5.164192, 18.216802], [2.785013, 2.961223, 1.858153], [2.571082, 3.101346, 9.991437], [2.350978, 3.1905, 18.101256], [1.480167, 0.906078, 3.850675], [1.247937, 1.007198, 11.984092], [1.056076, 1.075878, 20.130464], [4.332664, 1.575202, 3.611931], [4.101442, 1.644194, 11.73576], [3.911442, 1.722606, 19.838044], [0.81664, 3.920588, 4.557586], [0.601372, 4.00782, 12.692058], [0.376487, 4.04105, 20.721897], [3.669299, 4.558682, 4.261941], [3.454877, 4.644816, 12.443726], [3.236587, 4.733528, 20.513758], [5.202494, 0.488745, 6.184254], [4.991055, 0.585736, 14.328448], [2.35425, 2.454599, 6.295799], [2.131732, 2.550668, 14.436381], [1.951771, 2.680677, 22.494672], [0.017566, -0.032278, 0.031597], [5.142938, 0.096338, 8.142606], [4.928243, 0.193186, 16.270695], [2.461438, 2.777838, 8.142606], [2.251283, 2.869827, 16.270423], [5.252561, 0.061397, 4.066993], [5.032907, 0.144507, 12.213909], [4.832694, 0.209211, 20.304995], [2.56181, 2.732326, 4.077858], [2.351407, 2.826007, 12.213909], [2.164097, 2.905092, 20.295348], [2.676559, 0.068332, 1.961292], [2.48961, 0.163595, 10.108927], [2.282139, 0.247939, 18.224712], [5.139037, 2.690711, 1.837864], [4.978541, 2.755269, 10.000374], [4.791384, 2.850693, 18.120074], [2.433363, 5.391781, 6.171329], [2.213204, 0.125419, 14.318891], [-0.06183, 2.800379, 6.284931], [5.087273, 2.896745, 14.427444], [4.952759, 2.92836, 22.505006], [0.672519, 1.630798, 24.467562], [0.733608, 1.607722, 31.724197], [0.737477, 1.604626, 39.359623], [3.356981, 1.574708, 24.528912], [3.415109, 1.603638, 31.997761], [3.419162, 1.60568, 39.590054], [4.049487, 1.339704, 0.236788], [0.690264, 4.293256, 24.109127], [0.737551, 4.289221, 31.724197], [0.736422, 4.286359, 39.277242], [3.374597, 4.301402, 24.235317], [3.41905, 4.285138, 31.997761], [3.418075, 4.287057, 39.520963], [4.054571, 4.002629, -0.151926], [4.840033, 0.09527, 26.206033], [-0.415767, 0.265123, 33.754742], [-0.460956, 0.161502, 41.333018], [1.959557, 3.115163, 26.210638], [1.886926, 2.946622, 33.754742], [1.936916, 3.047316, 41.331474], [0.724823, 1.604333, 28.110642], [0.733608, 1.607722, 35.785286], [0.741303, 1.602432, 43.201211], [3.405111, 1.611082, 27.92656], [3.415109, 1.603638, 35.511722], [3.42092, 1.604335, 43.043183], [0.717398, 4.282835, 28.266873], [0.737551, 4.289221, 35.785286], [0.740923, 4.284918, 43.408877], [3.396796, 4.293975, 28.081193], [3.41905, 4.285138, 35.511722], [3.422124, 4.282918, 43.248473], [4.761598, 0.607792, 22.364042], [4.586981, 0.322578, 29.978893], [4.568426, 0.264737, 37.542267], [4.673789, 0.454806, 45.128526], [2.233951, 2.890745, 29.980214], [2.265733, 2.946236, 37.542267], [2.162843, 2.752446, 45.124824], [4.720813, 0.294061, 24.304854], [4.75783, 0.26493, 31.860979], [4.751413, 0.250701, 39.43785], [2.073746, 2.918002, 24.352131], [2.07633, 2.94643, 31.860979], [2.085373, 2.959734, 39.437151], [2.660339, 2.708403, -0.014666], [4.733689, 0.249193, 28.092386], [4.75783, 0.26493, 35.648504], [4.770175, 0.276864, 43.230361], [2.072314, 2.965262, 28.098606], [2.07633, 2.94643, 35.648504], [2.072239, 2.930995, 43.224172], [2.052714, 0.26843, 26.222396], [2.080782, 0.263903, 33.754742], [2.078918, 0.262791, 41.330701], [4.734522, 2.954317, 26.212555], [4.753378, 2.945403, 33.754742], [4.759937, 2.946008, 41.331005], [2.057309, 0.207697, 22.39812], [2.067559, 0.271345, 29.978441], [2.071878, 0.265957, 37.542267], [2.083314, 0.260483, 45.114518], [4.753285, 2.941556, 29.978694], [4.762282, 2.947456, 37.542267], [4.765704, 2.945448, 45.11803]]}}, "run_times": ["r²SCAN relaxation of a strained layer in the DFT code, 4 runs (20 atoms): 16 to 147 s each on 16 vCPUs (AMD EPYC, Intel Xeon).", "r²SCAN bands and permittivity of a strained layer in the DFT code, 2 runs (20 atoms): 68 to 112 s each on 16 vCPUs (AMD EPYC, Intel Xeon).", "r²SCAN, HSE06, dielectric-dependent hybrid and spin–orbit levels of a strained layer in the DFT code, 2 runs (20 atoms): 105 to 159 s each on 16 vCPUs (AMD EPYC, Intel Xeon).", "r²SCAN relaxation of the superlattice (120 atoms): 151 s on 16 vCPUs (Intel Xeon)."]}